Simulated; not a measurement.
{"material": "amorphous Si₇₇P₂₃ oxide", "nominal_atomic_percent": {"O": 67.9, "P": 7.38, "Si": 24.72}, "how_its_cells_were_made": "The learned potential PET-MAD-S 1.6 cooled 6 melts of about 102 atoms (starting temperature 4200 to 4500 K) at 92 to 99 K/ps, with its pressure corrected to DFT's, to 45% of their starting temperature, and then to 300 K in a few ps. VASP, in r²SCAN+rVV10 without spin, then relaxed each glass's atoms and volume at 0 K. Springs kept the hot anions from pairing. So fast a quench leaves more disorder than a real glass has, and the composition may really crystallise or unmix.", "cell": "Number 5 of 6. One cell's values scatter about the glass's.", "atoms_in_the_cell": {"O": 70, "P": 8, "Si": 25}, "structure": {"method": "A learned potential's quench, last relaxed in r²SCAN+rVV10 by our DFT code.", "cubic_cell_side_angstrom": 11.348, "positions_angstrom": {"O": [[6.49, 10.36, 8.05], [8.39, 0.4, 9.42], [7.59, 8.47, 3.63], [0.97, 9.01, 4.83], [5.59, 3.36, 7.29], [11.15, 7.17, 0.89], [1.36, 0.38, 1.36], [0.17, 0.2, 4.51], [9.95, 1.99, 3.8], [8.98, 11.16, 4.58], [3.65, 2.66, 10.07], [5.17, 8.09, 4.38], [8.96, 9.54, 8.08], [0.43, 0.23, 9.5], [4.36, 5.07, 8.94], [8.63, 6.13, 7.23], [11.01, 10.14, 0.13], [7.7, 2.69, 8.24], [10.14, 8.58, 3.37], [11.02, 5.47, 5.89], [6.24, 5.88, 3.69], [11.13, 10.33, 6.81], [1.92, 2.91, 0.65], [4.23, 3.6, 4.11], [3.71, 6.16, 4.0], [10.76, 4.37, 3.51], [6.52, 10.34, 4.97], [10.35, 11.28, 2.38], [2.07, 9.79, 10.56], [3.26, 2.02, 6.12], [5.44, 0.98, 9.08], [6.76, 1.34, 6.38], [5.83, 2.47, 2.41], [7.71, 3.64, 5.86], [0.67, 6.74, 3.67], [11.33, 9.02, 9.07], [8.82, 7.39, 10.78], [3.15, 0.44, 8.2], [7.57, 3.56, 1.16], [10.12, 2.97, 1.53], [10.2, 1.97, 8.32], [9.13, 6.64, 4.7], [4.03, 6.54, 10.92], [8.75, 6.75, 2.01], [3.68, 4.95, 6.36], [1.11, 1.5, 7.25], [9.51, 5.08, 0.15], [10.48, 7.83, 6.78], [5.97, 5.96, 7.12], [7.1, 8.11, 6.27], [1.78, 4.54, 4.6], [0.99, 9.33, 2.33], [2.32, 4.92, 10.32], [4.72, 11.05, 6.59], [6.41, 7.49, 11.35], [4.76, 7.22, 2.07], [3.97, 0.26, 11.14], [5.12, 1.04, 4.33], [7.53, 9.45, 10.28], [0.83, 2.45, 2.88], [4.3, 9.06, 0.35], [9.02, 2.67, 10.53], [1.03, 2.79, 9.55], [2.21, 11.05, 5.98], [2.64, 6.96, 8.82], [7.09, 7.39, 8.93], [4.35, 9.83, 9.2], [5.17, 4.41, 0.86], [3.32, 1.68, 2.56], [5.92, 2.13, 11.32]], "P": [[7.0, 2.82, 6.83], [10.76, 2.98, 2.91], [6.04, 3.25, 1.08], [3.27, 5.97, 9.67], [5.08, 6.75, 3.54], [2.57, 0.98, 6.88], [7.48, 7.91, 10.33], [10.11, 0.35, 3.87]], "Si": [[4.58, 2.21, 3.42], [7.82, 10.35, 8.88], [0.27, 10.55, 1.56], [1.93, 1.81, 1.8], [0.38, 1.6, 8.68], [3.64, 10.08, 10.62], [2.24, 3.3, 10.47], [10.48, 9.15, 7.7], [4.83, 7.57, 0.5], [6.61, 8.76, 4.86], [5.8, 0.28, 5.56], [0.55, 10.09, 10.12], [9.02, 3.62, 0.45], [0.79, 10.43, 5.56], [8.82, 1.92, 9.12], [4.91, 11.02, 8.21], [0.42, 5.36, 4.46], [9.73, 6.63, 0.69], [4.72, 1.51, 10.39], [4.88, 4.83, 7.41], [8.88, 7.56, 3.39], [9.8, 6.51, 6.16], [3.37, 4.76, 4.8], [7.21, 6.91, 7.34], [0.38, 8.33, 3.46]]}}, "density": {"method": "The volume that VASP's r²SCAN+rVV10 gave after the learned potential's quench.", "known_error": "It was 4% from the measured density (root mean square) in 45 oxide glasses and dense films.", "g_per_cm3": 2.35}, "thermal_conductivity": {"method": "Calculated by the harmonic theory of Allen and Feldman, in r²SCAN+rVV10 without spin, by our plane-wave PAW DFT code. That relaxed the cell's atoms again at its volume, to 0.003 eV/Å, and found its force constants by perturbation theory, at 500 eV and Γ. They were interpolated to 4×4×4 wavevectors, with the long-ranged forces of the Born charges. A mode's diffusivity sums its couplings to the others by the heat flux, and we gave that sum's delta function a Gaussian's standard deviation of 1.5 meV, which is four spacings of the lower half of the modes. The modes have Bose–Einstein statistics, and the structure is frozen at every temperature. Anharmonicity, the long free paths of sound waves, any electrons' heat and a film's interfaces are left out.", "known_error": "It usually reads low, and it failed its check on films. For about 55 bulk oxide glasses at room temperature, it gave a median 0.8 of the measured value, and 0.65 to 1.1 for eight in ten. About a quarter of those were measured as diffusivities, which we multiplied by our own heat capacities. For 19 oxide and nitride films the median was 0.8 too, but that range was 0.5 to 1.6, and it predicted the changes between one laboratory's films no better than assuming none. In–Zn and In–Ga–Zn oxides read 0.45 to 0.75, and no oxide of Hf or Zr could be checked. Other temperatures are nearly unchecked, and the cold values can be much lower still, as Si₃N₄'s was at 100 K.", "at_300_k_w_per_m_k": 0.961, "along_x_y_and_z_at_300_k_w_per_m_k": [0.932, 0.925, 1.03], "by_temperature_w_per_m_k": {"100 K": 0.494, "150 K": 0.677, "200 K": 0.803, "250 K": 0.894, "300 K": 0.961, "400 K": 1.05, "500 K": 1.11, "600 K": 1.15}}, "dielectric_response": {"method": "Perturbation theory in r²SCAN+rVV10 by our DFT code, on a shifted 2×2×2 mesh, with the ions' part from the harmonic modes at Γ. One soft mode can dominate that part in a cell.", "known_error": "These weren't themselves checked against measurements. In 356 oxide cells both constants were a median 2% above those of a method in VASP, whose static constant erred by about 25% against measured oxides. That one was 1.6 to 1.8 times too high for five of nine films with much La or Zr, and only 0.4 to 0.6 of the four highest measured constants, those of Nb₂O₅, SrTa₂O₆, LaLuO₃ and a bismuth borate.", "electronic_dielectric_constant": 2.22, "static_dielectric_constant": 4.48, "mean_born_charges_e": {"O": -1.6, "P": 3.49, "Si": 3.35}}, "run_times": ["r²SCAN+rVV10 relaxation, perturbation theory with a field and Allen–Feldman sums in our DFT code (103 atoms): 427 s on 16 vCPUs (AMD EPYC)."]}